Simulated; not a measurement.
{"formula": "Ga2Se3", "space_group": "I4_1md", "property": "Pockels effect", "method": {"name": "r²SCAN perturbation theory for χ⁽²⁾, the Raman tensors and the Born charges, and r²SCAN+rVV10 finite displacements for the vibrations at Γ, in a clamped cell at 0 K and at low optical frequency", "program": "The DFT code, with our own scripts for combining those by Veithen, Gonze and Ghosez's formula", "known_error": "In our tests on ten bulk crystals with gaps over 1.5 eV in r²SCAN, a main entry was typically 16% from the measured one and 0.6 to 1.3 times it, but three or four times off against films of AlN and GaN, and other entries were rougher."}, "notes": ["r is in Voigt's notation, with x, y and z along a, b and c. Symmetry gives the entries that aren't listed, and all change sign in the inverted crystal.", "Each largest value is over all polarisations of the light and directions of the field. The field's sense, which isn't given, is the one that makes r positive, and its parts' signs follow that.", "A field E changes the refractive index n by −n³rE/2.", "The remaining notes are on the crystal's structure and ground state.", "The gap in r²SCAN+rVV10 is typically 20 to 30% too narrow, by our tests."], "caution": "The crystal's structure or ground state is in some doubt; see the notes after the results.", "values": {"largest_r_pm_per_V": 1.63, "largest_n3r_pm_per_V": 20.2, "largest_n3r_over_the_permittivity_along_the_field_pm_per_V": 2.78, "of_the_largest_r": {"light_polarised": "along c", "field": "along c", "electrons_part_pm_per_V": 1.39, "ions_part_pm_per_V": 0.24, "clamped_permittivity_along_the_field": 7.28, "vibrations_that_give_most": [{"frequency_cm-1": 127, "part_pm_per_V": 0.66, "kinetic_energy": "59% on Se and 41% on Ga"}, {"frequency_cm-1": 186, "part_pm_per_V": -0.6, "kinetic_energy": "94% on Se"}, {"frequency_cm-1": 230, "part_pm_per_V": 0.27, "kinetic_energy": "59% on Se and 41% on Ga"}]}, "r_pm_per_V": {"r33": -1.63, "r13": 0.31, "r51": -0.21}, "electrons_parts_pm_per_V": {"r33": -1.39, "r13": 0.4, "r51": 0.43}, "ions_parts_pm_per_V": {"r33": -0.24, "r13": -0.1, "r51": -0.64}, "refractive_indices_for_light_polarised": {"across c": 2.389, "along c": 2.314}}, "measured": ["Measured on Ga2Se3 (F-43m): refractive index 2.7 (Wemple-DiDomenico fit to the index from reflectance below the gap)."], "structure": {"cell": {"a": 7.072, "c": 10.95}, "sites": [["Ga", "8b", 0, 0.2328, 0], ["Se", "4a", 0, 0, 0.6212], ["Se", "8b", 0, 0.2454, 0.22]], "relaxed_in": "r²SCAN+rVV10", "starting_structure": "a calculated one from the Open Quantum Materials Database"}, "ground_state": {"method": "r²SCAN+rVV10", "program": "dft", "energy_above_hull_meV_per_atom": 27, "magnetic_order": "none"}, "notes_on_the_results": {"notes": ["The electrons' response keeps r²SCAN's own gap, which is about 2.3 eV on its k-mesh, though a mesh can miss the band edges. The cell is clamped, as above its acoustic resonances, so the part that a piezoelectric strain adds is left out.", "The product n³r is largest for about the same light and field as r.", "The ratio of n³r to the clamped permittivity along the field is largest for about the same light and field as r.", "The remaining notes are on the crystal's structure and ground state.", "The crystal lies 27 meV per atom above another structure of this formula, a measured one (COD 2020137) in space group Cc."]}, "run_times": {"this_property": ["r²SCAN DFPT Raman tensors and χ⁽²⁾ with their ground state (10 atoms, 4×4×4 k-mesh, 7×7×7 k-mesh for the density and further k-points of its own for the field's response): 5.5 min on 16 vCPUs (AMD EPYC).", "r²SCAN+rVV10 finite-difference Γ-point phonons with their ground state (10 atoms, 75 k-points): 52 s on 16 vCPUs (AMD EPYC).", "r²SCAN DFPT permittivity and Born charges with their ground state (10 atoms, 75 k-points, further k-points of its own for the field's response): 41 s on 16 vCPUs (AMD EPYC).", "Together these used 1.9 vCPU-hours."]}}